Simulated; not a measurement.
{"formula": "ScV2O6", "space_group": "Cm", "property": "phonon spectrum", "method": {"name": "harmonic phonons by finite displacements in r²SCAN+U", "program": "The DFT code for the forces and phonopy 4.13 for the interpolation, with our own scripts for the force constants and sums", "known_error": "In our tests of r²SCAN on magnetic insulators, mostly with a U, the highest optical frequency at Γ, without any longitudinal shift, was typically 1% from the measured one and at worst 35% (17 crystals), and the entropy, which lacks the spins' part, up to 22% too low (4)."}, "notes": ["The force constants are from frozen waves at 8 distinct wavevectors, on a superlattice that is at least 7 Å across. One further wave was calculated apart, and the interpolation doesn't use it.", "Its magnetic state has less symmetry than its space group, as has any distortion that comes with it, which can split modes, and where it makes two kinds of one named point, the softer is listed.", "The LO–TO splitting is from Born charges and ε∞ found by perturbation theory with PBEsol+U, on the crystal as relaxed in PBEsol+U, with a U of 2.4 eV on V, so the longitudinal modes and the highest frequency are less sure than the rest.", "The optical frequencies at Γ are without the shift of the longitudinal modes.", "The sums over the modes are given whether or not the crystal survives to each temperature, and leave out anharmonicity, thermal expansion and the spins' part.", "An instability between the calculated wavevectors could be missed, as could a weak one to a uniform strain.", "The Debye temperature is that of a Debye spectrum with the same mean frequency, and can lie far from the usual one, which rests on the sound waves.", "Wavevectors q are in the reciprocal axes of the conventional cell.", "The remaining notes are on the crystal's structure and ground state.", "r²SCAN+U can choose the wrong magnetic order, or give one to a crystal that really has none.", "A U can give moments to a compound with one d electron that really has none, as it does the metal SrVO₃, and VO₂, whose ions really pair."], "caution": "Some of these results are doubtful; see the notes after them.", "values": {"has_imaginary_modes": false, "highest_frequency_cm-1": 952, "optical_frequencies_at_gamma_cm-1": [56, 148, 164, 180, 209, 220, 242, 258, 280, 307, 317, 363, 380, 401, 471, 488, 495, 511, 523, 618, 700, 707, 835, 896], "highest_longitudinal_frequency_at_gamma_cm-1": 949, "frequencies_at_zone_boundary_cm-1": {"q = (0, 0, 1/2)": [39, 64, 100, 109, 133, 177, 193, 211, 238, 245, 256, 292, 308, 334, 349, 375, 408, 483, 484, 495, 528, 546, 654, 707, 713, 865, 939], "q = (1, 0, 0)": [48, 68, 104, 117, 139, 191, 200, 218, 227, 245, 260, 279, 292, 318, 345, 382, 406, 472, 487, 488, 525, 529, 626, 707, 775, 848, 952], "q = (1, 0, 1/2)": [56, 92, 117, 125, 165, 171, 184, 201, 224, 265, 272, 288, 291, 313, 321, 371, 393, 460, 489, 499, 523, 556, 670, 707, 743, 886, 923], "q = (1/2, 1/2, 1/2)": [64, 105, 130, 182, 191, 204, 223, 230, 252, 272, 285, 315, 357, 367, 398, 414, 431, 444, 482, 496, 576, 600, 691, 750, 776, 863, 890], "q = (1/2, 1/2, 0)": [87, 96, 139, 154, 179, 194, 208, 226, 250, 276, 303, 337, 340, 376, 404, 409, 431, 439, 475, 489, 587, 606, 677, 769, 774, 859, 889]}, "dispersion_cm-1": {"(ζ, 0, 0)": {"ζ = 0": [0, 0, 0, 56, 148, 169, 188, 219, 226, 257, 267, 307, 309, 323, 369, 386, 415, 471, 489, 496, 511, 523, 666, 707, 768, 838, 949], "ζ = 1/2": [35, 62, 62, 127, 143, 172, 195, 217, 217, 252, 255, 297, 297, 321, 363, 387, 417, 462, 488, 494, 510, 524, 655, 707, 774, 843, 950], "ζ = 1": [48, 68, 104, 117, 139, 191, 200, 218, 227, 245, 260, 279, 292, 318, 345, 382, 406, 472, 487, 488, 525, 529, 626, 707, 775, 848, 952]}, "(0, ζ, 0)": {"ζ = 0": [0, 0, 0, 98, 164, 180, 209, 219, 232, 242, 278, 287, 317, 321, 363, 380, 401, 471, 495, 511, 519, 618, 699, 701, 786, 838, 898], "ζ = 1/2*": [84, 100, 123, 143, 181, 206, 209, 229, 253, 273, 303, 335, 342, 381, 397, 413, 430, 438, 479, 495, 582, 608, 677, 764, 775, 858, 891], "ζ = 1": [48, 68, 104, 117, 139, 191, 200, 218, 227, 245, 260, 279, 292, 318, 345, 382, 406, 472, 487, 488, 525, 529, 626, 707, 775, 848, 952]}, "(0, 0, ζ)": {"ζ = 0": [0, 0, 0, 57, 149, 176, 193, 213, 220, 243, 258, 302, 307, 329, 363, 391, 432, 478, 488, 496, 523, 541, 655, 706, 708, 866, 933], "ζ = 1/4*": [28, 53, 61, 89, 157, 163, 193, 216, 218, 248, 255, 299, 307, 332, 360, 382, 419, 480, 486, 496, 525, 544, 654, 707, 710, 866, 936], "ζ = 1/2": [39, 64, 100, 109, 133, 177, 193, 211, 238, 245, 256, 292, 308, 334, 349, 375, 408, 483, 484, 495, 528, 546, 654, 707, 713, 865, 939]}}, "density_of_states": {"bin_width_cm-1": 50, "percent_of_modes": [1, 5, 6, 10, 10, 9, 8, 8, 7, 7, 3, 4, 3, 2, 4, 4, 0, 5, 2, 0]}, "mean_frequency_cm-1": 395, "mean_frequency_by_element_cm-1": {"Sc": 238, "V": 344, "O": 439}, "debye_temperature_of_the_mean_frequency_K": 758, "widest_gap_cm-1": 47, "branch_groups": [{"branches": 25, "range_cm-1": [0, 788], "kinetic_energy_percent": {"O": 65, "V": 23, "Sc": 12}}, {"branches": 2, "range_cm-1": [835, 952], "kinetic_energy_percent": {"O": 83, "V": 16}}], "zero_point_energy_meV_per_atom": 73.5, "vibrational_free_energy_meV_per_atom": {"50 K": 73, "100 K": 72, "200 K": 64, "298 K": 49, "600 K": -32, "1000 K": -194}, "vibrational_entropy_J_per_K_mol_atoms": {"50 K": 1.2, "100 K": 4.2, "200 K": 11.5, "298 K": 18.0, "600 K": 32.5, "1000 K": 44.5}, "isochoric_heat_capacity_J_per_K_mol_atoms": {"50 K": 2.4, "100 K": 7.0, "200 K": 14.2, "298 K": 18.2, "600 K": 22.7, "1000 K": 24.1}, "isochoric_specific_heat_at_298_K_J_per_g_K": 0.675, "mean_on_site_force_constant_N_per_m": {"Sc": 202, "V": 494, "O": 234}, "rms_displacement_along_one_axis_at_298_K_Å": null, "rms_displacement_along_one_axis_at_0_K_Å": null, "rms_displacement_by_axis_at_298_K_Å": null}, "structure": {"cell": {"a": 9.473, "b": 3.617, "c": 6.552, "beta": 115.88}, "sites": [["Sc", "2a", 0, 0, 0], ["V", "2a", 0.1463, 0, 0.6026], ["V", "2a", 0.7835, 0, 0.3406], ["O", "2a", 0.2289, 0, 0.3635], ["O", "2a", 0.304, 0, 0.8501], ["O", "2a", 0.6087, 0, 0.0609], ["O", "2a", 0.6545, 0, 0.5391], ["O", "2a", 0.9271, 0, 0.2522], ["O", "2a", 0.9847, 0, 0.6646]], "relaxed_in": "r²SCAN+U (U = 1 eV on V)", "starting_structure": "a calculated one from the Alexandria database"}, "ground_state": {"method": "r²SCAN+U", "program": "dft", "energy_above_hull_meV_per_atom": 54, "magnetic_order": "antiferromagnetic"}, "notes_on_the_results": {"notes": ["No mode is imaginary at the wavevectors that were calculated. Between them the interpolation dips to 44i cm⁻¹ in a few modes, which is probably its own error. Calculated directly at q = (1/6, 1/6, −1/6), where it gave 41i, the lowest mode is 45 cm⁻¹. At its other dips, calculated directly, the lowest mode is 35 cm⁻¹ at q = (1/2, 0, 0).", "The zone's boundary is listed only where a wave doubles the cell. The softest mode there has 64% of its kinetic energy on V, 20% on O and 16% on Sc, and moves the atoms mostly along b. V moves furthest.", "The displacements are unsettled and may be far off, and the sums at 50 to 200 K are less sure than the rest, since they rest on the longest waves, which the interpolation makes too soft.", "The forces are those of its calculated antiferromagnetic order at 0 K.", "The dispersion's lines are in the reciprocal axes of the conventional cell, and run from Γ up to the wave that doubles the primitive cell. A point with * is interpolated, which is least sure for the lowest branches, and can make a real mode imaginary. At ζ = 0 the longitudinal modes have their shift for that direction. On a superlattice under 10 Å across, a low mode with * can be off by half or more, as one was in our test of HfVGe. The moments make some equivalent directions unlike. Each line is only one of those, and its indices don't say which. Here the interpolation may well make the lowest modes too soft."]}, "run_times": {"this_property": ["r²SCAN+U single point, 300 runs (spin-polarised): from 14 s (18 atoms, 144 k-points) to 6.2 min (108 atoms, 24 k-points) on 16 vCPUs (AMD EPYC), summing to 5.0 h.", "PBEsol+U single point, 4 runs (18 atoms, spin-polarised): from 8 s (36 k-points, light settings) to 19 s (48 k-points) on 4 vCPUs (AMD EPYC), summing to 62 s.", "PBEsol+U single point (18 atoms, 240 k-points, spin-polarised): 45 s on 16 vCPUs (AMD EPYC).", "PBEsol+U search for the lowest filling of the orbitals, 2 runs (18 atoms, 12 k-points, spin-polarised, light settings): 11 to 15 s each on 4 vCPUs (AMD EPYC).", "PBEsol+U relaxation (18 atoms, 48 k-points, spin-polarised, 13 steps): 26 s on 16 vCPUs (AMD EPYC).", "PBEsol+U single point with band energies, 3 runs (18 atoms, 240 k-points, spin-polarised): from 40 s (bands at 22 k-points) to 51 s (bands at 191 k-points) on 16 vCPUs (AMD EPYC), summing to 2.2 min.", "PBEsol+U DFPT permittivity and Born charges with their ground state (18 atoms, 120 k-points, 144-point k-mesh for the field's response in a reduced basis, spin-polarised): 5.6 min on 16 vCPUs (AMD EPYC).", "phonopy, phonon spectrum and thermal properties from given force constants (9 atoms): 4 s on 4 vCPUs (AMD EPYC).", "phonopy, phonon density of states from given force constants (9 atoms): 2 s on 4 vCPUs (AMD EPYC).", "phonopy, phonon dispersion from given force constants (9 atoms): 2 s on 4 vCPUs (AMD EPYC).", "Together these used 83 vCPU-hours."]}}